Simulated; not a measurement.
{"formula": "Ba2Pt4AuGe3", "space_group": "P-4m2", "property": "Bader charges", "method": {"name": "r²SCAN, with Bader's analysis of the density", "program": "our DFT code", "known_error": "In our tests on over 100 crystals, our DFT code's and VASP's mean charges of an element differed by 0.01 e in the median, and by about 0.3 e at most, in perchlorates, where our DFT code's match a calculation with all the electrons."}, "notes": ["Sites are numbered by element in the order of the structure's list, and are given only where an element's atoms differ by 0.05 e or more.", "A Bader charge is not an oxidation state: in a salt it's usually smaller, and in an alloy it also counts how the atoms share the space.", "Our own script averages the atoms' charges, and gives any maximum of the density on a bond between two like atoms of a non-metal or metalloid to those atoms.", "Electrons between the atoms, as in an electride, count as an atom's unless the density has a maximum there.", "The values leave out spin–orbit coupling."], "structure": {"cell": {"a": 4.583, "c": 10.156}, "sites": [["Ba", "2g", 0, 0.5, 0.254], ["Pt", "1a", 0, 0, 0], ["Pt", "1b", 0.5, 0.5, 0], ["Pt", "2g", 0, 0.5, 0.6414], ["Au", "1c", 0.5, 0.5, 0.5], ["Ge", "1d", 0, 0, 0.5], ["Ge", "2g", 0, 0.5, 0.8866]], "relaxed_in": "r²SCAN", "starting_structure": "a calculated one from the Alexandria database"}, "values": {"mean_charges_e": {"Ba": 1.34, "Pt": -0.83, "Au": -0.36, "Ge": 0.34}, "charges_of_unlike_sites_e": {"Ge1": 0.19, "Ge2": 0.41}, "mean_basin_volumes_Å3": {"Ba": 23.4, "Pt": 23.7, "Au": 21.4, "Ge": 16.7}}, "ground_state": {"method": "r²SCAN", "program": "our DFT code", "energy_above_hull_meV_per_atom": 77, "magnetic_order": "none"}, "run_times": {"this_property": ["Our DFT code, r²SCAN single point with Bader charges (10 atoms, 432 k-points): 72 s on 4 vCPUs (Intel Xeon)."]}}